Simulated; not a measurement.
{"formula": "YCoZn", "space_group": "Amm2", "property": "electric field gradients and quadrupole couplings", "method": {"name": "r²SCAN", "program": "dft", "known_error": "In our tests on 74 crystals, none a known magnet or with a U, 83 quadrupole couplings lay typically 10% from the measured ones, but small ones can be far off, and in four salts with nearly degenerate d orbitals Fe's Mössbauer splittings were mostly 1.6 to 3 times too large."}, "notes": ["The gradients are for atoms at rest. Vzz is the tensor's principal value of largest size. A coupling is the size of eQVzz/h, for the isotope's tabulated quadrupole moment Q (Stone, IAEA, INDC(NDS)-0833, 2021). A site's number counts its element's sites in the structure's order.", "The gradients are those of the magnetic state, whose order, uneven filling of the orbitals or slight distortion can give a site a gradient or an asymmetry that the structure's symmetry forbids. Where it makes a site's atoms differ, the largest is given. An NQR line leaves out the hyperfine field of that order, which would split it.", "The remaining notes are on the crystal's structure and ground state.", "r²SCAN puts the magnetic metals Cr, Fe and Co too low in energy beside many of their compounds, so one that has been made can seem unstable, most of all where that element is among its competing phases.", "r²SCAN can give a metal moments that are too large, or that the real one lacks, and can choose the wrong order."], "caution": "Some of these results are doubtful; see the notes after them.", "values": {"sites": {"Y1": {"Vzz_1e21_V_per_m2": 0.86, "asymmetry": 0.49}, "Y2": {"Vzz_1e21_V_per_m2": 2.13, "asymmetry": 0.34}, "Co1": {"Vzz_1e21_V_per_m2": -0.93, "asymmetry": 0.37, "Vzz_axis": "along b", "isotope": "59Co", "quadrupole_coupling_size_MHz": 9.47, "highest_NQR_line_MHz": 2.0}, "Co2": {"Vzz_1e21_V_per_m2": 3.12, "asymmetry": 0.73, "Vzz_axis": "along a", "isotope": "59Co", "quadrupole_coupling_size_MHz": 31.7, "highest_NQR_line_MHz": 6.41}, "Zn1": {"Vzz_1e21_V_per_m2": 2.77, "asymmetry": 0.65, "isotope": "67Zn", "quadrupole_coupling_size_MHz": 8.18, "highest_NQR_line_MHz": 2.29}, "Zn2": {"Vzz_1e21_V_per_m2": 1.11, "asymmetry": 0.86, "isotope": "67Zn", "quadrupole_coupling_size_MHz": 3.28, "highest_NQR_line_MHz": 0.887}}}, "structure": {"cell": {"a": 3.749, "b": 12.241, "c": 7.086}, "sites": [["Y", "2a", 0, 0, 0], ["Y", "4d", 0, 0.2132, 0.4037], ["Co", "2a", 0, 0, 0.6001], ["Co", "4e", 0.5, 0.1587, 0.1165], ["Zn", "2b", 0.5, 0, 0.3596], ["Zn", "4e", 0.5, 0.1226, 0.7162]], "relaxed_in": "r²SCAN", "starting_structure": "a calculated one from the Open Quantum Materials Database"}, "ground_state": {"method": "r²SCAN", "program": "dft", "energy_above_hull_meV_per_atom": 146, "magnetic_order": "ferrimagnetic", "kind_of_order_is_decided_in_this_method": false}, "notes_on_the_results": {"notes": ["By Löwdin's projections, Co1's d orbitals hold 7.96 electrons, and dxy + dx²−y² − (dxz + dyz)/2 − dz² is +0.01, with z along the axis of Vzz; Co2's d orbitals hold 7.90 electrons, and dxy + dx²−y² − (dxz + dyz)/2 − dz² is −0.01, with z along the axis of Vzz. These counts move charge from anions to cations, so they compare only between sites with like neighbours, and to about 0.03 electron. A positive imbalance makes Vzz more positive, but uneven p orbitals, which aren't counted, often outweigh it.", "At Y1, Y2, Zn1 and Zn2, a coarser mesh of k-points may change the gradient by up to a quarter, or by 0.04 × 10²¹ V/m² where it is small.", "Where the asymmetry is near 1, Vzz's sign and axis say little.", "The remaining notes are on the crystal's structure and ground state.", "The crystal's relaxation began in space group P-62m with 9 atoms in the primitive cell, and didn't keep that symmetry.", "Another structure of this formula, one built by analogy with a form of YRhZn, in space group Pnma, lies 17 meV per atom below the crystal."]}, "run_times": {"this_property": ["r²SCAN single point with electric field gradients, 2 runs (18 atoms, spin-polarised): 8.2 min (616 k-points) and 9.5 min (270 k-points) on 16 vCPUs (Intel Xeon).", "r²SCAN single point (18 atoms, 312 k-points, spin-polarised): 6.6 min on 16 vCPUs (Intel Xeon).", "Together these used 6.5 vCPU-hours."]}}